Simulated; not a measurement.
{"formula": "Cs2KInF6", "space_group": "Fm-3m", "property": "band gap", "method": {"name": "HSE06, without phonons or spin–orbit coupling, but for the values that name the coupling", "program": "dft"}, "values": {"band_gap_eV": 7.82, "gap_type": "indirect", "valence_top_at": "L", "conduction_bottom_at": "Γ", "least_direct_gap_eV": 8.04, "least_direct_gap_at": "Γ", "band_gap_with_spin_orbit_eV": 7.81}, "structure": {"cell": {"a": 9.258}, "sites": [["Cs", "8c", 0.25, 0.25, 0.25], ["K", "4a", 0, 0, 0], ["In", "4b", 0.5, 0.5, 0.5], ["F", "24e", 0.2752, 0, 0]], "relaxed_in": "r²SCAN", "starting_structure": "a calculated one from the Materials Project"}, "ground_state": {"method": "r²SCAN", "program": "dft", "energy_above_hull_meV_per_atom": 0, "band_gap_eV": 6.58, "magnetic_order": "none"}, "notes_on_the_results": {"notes": ["The gap with spin–orbit coupling is HSE06's, less the 0.01 eV that the coupling takes from the gap in r²SCAN on this structure."], "on_the_method": {"known_error": "In our tests on 19 halides to which it gave over 6 eV, HSE06 was 2 eV narrower than the measured gap on average."}}, "run_times": {"this_property": ["HSE06 single point with band energies (10 atoms, 3×3×3 k-mesh, bands at 3 k-points): 7 s on 16 vCPUs (AMD EPYC).", "r²SCAN+SOC single point with band energies (10 atoms, 4×4×4 k-mesh, with a search for the band edges over many further k-points): 5 s on 16 vCPUs (AMD EPYC).", "Together these used 3.2 vCPU-minutes.", "Of these, the runs added for a study of the band edges with spin–orbit coupling (methods run: r²SCAN+SOC) used 80 vCPU-seconds.", "A calculation may also rest on runs that weren't added for it."]}}